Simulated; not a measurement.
{"formula": "RbYSiO4", "space_group": "P2_1/m", "property": "refractive index and optical absorption", "method": {"name": "r²SCAN by independent particles, moved to HSE06's gap, without excitons, local fields, phonons or spin–orbit coupling", "program": "dft", "known_error": "In our tests on 54 crystals with direct gaps over 1.2 eV, it missed the refractive index measured below the gap by 3% on average, while Abbe numbers were about a quarter too high, and absorption near the edge was often only half the measured."}, "notes": ["The onsets share the error of HSE06's gap. In our tests on 19 crystals other than halides to which it gave over 6 eV, HSE06 missed the measured gap, mostly an edge of absorption, by 0.65 eV on average, and was usually too narrow.", "The remaining notes are on the crystal's structure and ground state.", "The gap in r²SCAN is typically 20 to 30% too narrow, by our tests."], "values": {"refractive_index_at_long_wavelengths": 1.66, "electronic_permittivity": 2.77, "refractive_index_at_589_nm": 1.68, "refractive_index_at_589_nm_by_polarisation": {"along b": 1.67, "nearly perpendicular to the ab plane": 1.67, "at 4° from a": 1.71}, "birefringence_at_long_wavelengths": 0.04, "birefringence_at_589_nm": 0.041, "abbe_number": 59, "onset_of_direct_absorption_at_1_per_μm_eV": 6.45, "onset_above_band_gap_eV": 0.2, "onset_of_direct_absorption_at_10_per_μm_eV": 7.56, "direct_absorption_at_589_nm_per_μm": 0, "efficiency_of_an_ideal_solar_cell_0.5_μm_thick_by_direct_absorption_percent": 0.0}, "structure": {"cell": {"a": 5.554, "b": 5.612, "c": 7.566, "beta": 107.43}, "sites": [["Rb", "2e", 0.1962, 0.25, 0.4318], ["Y", "2e", 0.2803, 0.25, 0.9571], ["Si", "2e", 0.7384, 0.25, 0.8405], ["O", "2e", 0.9188, 0.25, 0.7077], ["O", "2e", 0.9291, 0.25, 0.0523], ["O", "4f", 0.4556, 0.5237, 0.1795]], "relaxed_in": "r²SCAN", "starting_structure": "a calculated one from the Alexandria database"}, "ground_state": {"method": "r²SCAN", "program": "dft", "energy_above_hull_meV_per_atom": 29, "magnetic_order": "none"}, "notes_on_the_results": {"notes": ["Every transition is moved up by 0.93 eV, which makes the least direct gap 6.24 eV, as in HSE06. That is also its band gap.", "The transition across r²SCAN's least direct gap, at Γ, is weak: its Kane energy 2|p|²/m is 0.96 eV, as a mean over polarisations. The first transition at that point whose mean Kane energy is 1 eV or more lies 1.06 eV higher.", "Some polarisation reaches 1 per μm at 6.27 eV, and at 7.14 eV all of them do, a spread of 0.87 eV. The first polarisation lies along b and the last nearly perpendicular to the bc plane, 90° apart.", "Up to 13 eV, the mean ε₂, smoothed by 0.1 eV, has a peak of 3.6 at 10.7 eV."]}, "run_times": {"this_property": ["HSE06 single point with band energies (14 atoms, 24 k-points, bands at 4 k-points): 8 s on 16 vCPUs (AMD EPYC).", "r²SCAN single point with independent-particle optics (14 atoms, 72 k-points, 36-point k-mesh for the optics, 105 bands, k·p interpolation between the k-points): 47 s on 4 vCPUs (Intel Xeon).", "r²SCAN single point with independent-particle optics (14 atoms, 72 k-points, 1 k-point for the optics, 39 empty bands): 23 s on 4 vCPUs (Intel Xeon).", "Together these used 6.8 vCPU-minutes."]}}